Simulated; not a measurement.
{"formula": "K2SrPbF8", "space_group": "P2/m", "property": "band gap", "method": {"name": "HSE06, without phonons or spin–orbit coupling, but for the values that name the coupling", "program": "dft", "known_error": "In our tests on 150 semiconductors to which it gave 1 to 4 eV, HSE06 missed the measured gap by 0.3 eV on average, and was up to about 1 eV too narrow in ionic ones."}, "notes": ["The change that spin–orbit coupling makes to the gap is from HSE06 made self-consistent with it.", "Coordinates of k are in the reciprocal axes of the conventional cell."], "values": {"band_gap_eV": 3.77, "gap_type": "direct", "valence_top_at": "Γ", "conduction_bottom_at": "Γ", "least_direct_gap_eV": 3.77, "band_gap_with_spin_orbit_eV": 3.8, "least_direct_gap_with_spin_orbit_eV": 3.8}, "structure": {"cell": {"a": 3.994, "b": 7.975, "c": 6.158, "beta": 93.46}, "sites": [["K", "2i", 0, 0.2487, 0], ["Sr", "1g", 0.5, 0, 0.5], ["Pb", "1h", 0.5, 0.5, 0.5], ["F", "2m", 0.0125, 0, 0.7317], ["F", "2n", 0.0371, 0.5, 0.3033], ["F", "4o", 0.4656, 0.2898, 0.7077]], "relaxed_in": "r²SCAN", "starting_structure": "a calculated one from the Alexandria database"}, "ground_state": {"method": "r²SCAN", "program": "dft", "energy_above_hull_meV_per_atom": 54, "band_gap_eV": 2.45, "band_gap_with_spin_orbit_eV": 2.48, "magnetic_order": "none"}, "notes_on_the_results": {"notes": ["The valence bands are as high at the zone-boundary point k = (0, 0.5, 0), to within 0.01 eV."]}, "run_times": {"this_property": ["HSE06 single point with band energies (12 atoms, 48 k-points, bands at 5 k-points): 29 s on 16 vCPUs (Intel Xeon).", "HSE06 single point (12 atoms, 24 k-points): 7 s on 16 vCPUs (Intel Xeon).", "HSE06+SOC single point (12 atoms, 24 k-points): 84 s on 16 vCPUs (Intel Xeon).", "Together these used 32 vCPU-minutes."]}}